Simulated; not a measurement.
{"formula": "LaS2", "space_group": "Pnma", "property": "Bader charges", "method": {"name": "r²SCAN, with Bader's analysis of the density", "program": "our DFT code", "known_error": "In our tests on over 100 crystals, our DFT code's and VASP's mean charges of an element differed by 0.01 e in the median, and by about 0.3 e at most, in perchlorates, where our DFT code's match a calculation with all the electrons."}, "notes": ["Sites are numbered by element in the order of the structure's list, and are given only where an element's atoms differ by 0.05 e or more.", "A Bader charge is not an oxidation state: in a salt it's usually smaller, and in an alloy it also counts how the atoms share the space.", "Our own script averages the atoms' charges, and gives any maximum of the density on a bond between two like atoms of a non-metal or metalloid to those atoms."], "structure": {"cell": {"a": 8.183, "b": 16.423, "c": 4.165}, "sites": [["La", "8d", 0.13, 0.1117, 0.216], ["S", "4c", 0.0995, 0.25, 0.6592], ["S", "4c", 0.3939, 0.25, 0.143], ["S", "8d", 0.1255, 0.5672, 0.2378]], "relaxed_in": "r²SCAN", "starting_structure": "a measured one from the Crystallography Open Database"}, "values": {"mean_charges_e": {"La": 1.92, "S": -0.96}, "charges_of_unlike_sites_e": {"S1": -0.63, "S2": -0.65, "S3": -1.28}, "mean_basin_volumes_Å3": {"La": 20.2, "S": 24.9}}, "ground_state": {"method": "r²SCAN", "program": "our DFT code", "energy_above_hull_meV_per_atom": 0, "magnetic_order": "none"}, "notes_on_the_results": {"notes": ["The remaining notes are on the crystal's structure and ground state.", "At its size, the gap in r²SCAN is typically 20 to 40% too narrow, by our tests, and can be under half the real one."]}, "run_times": {"this_property": ["Our DFT code, r²SCAN single point with Bader charges (24 atoms, 80 k-points): 13 s on 16 vCPUs (AMD EPYC)."]}}